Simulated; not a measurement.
{"property": "core-level binding energies and their shifts (XPS)", "surface": "hydroxylated α-Al₂O₃(0001), with 15.3 bridging OH per nm²", "species": "BrF3 (bromine trifluoride), adsorbed whole. Its Br is bonded to 1 O of the surface. It accepts 4 hydrogen bonds.", "structure_from": "r²SCAN+rVV10 in our DFT code relaxed it, after a search with a learned potential. It's the lowest structure found in which the adsorbate stays whole, and its reactions, which may lead lower, weren't searched for. In that functional it lies at -1.53 eV from the clean slab and the free adsorbate.", "series": ["Core levels after adsorption of fluorinating gases on hydroxylated α-Al₂O₃(0001), with 15.3 bridging OH per nm², changing the gas", "Core levels after adsorption of the compounds MF3 on hydroxylated α-Al₂O₃(0001), with 15.3 bridging OH per nm², changing the central atom M", "Core levels after adsorption of BrF3 on the metals, nitrides and oxides that meet in selective deposition, changing the surface"], "slab": "The slab was cut from the bulk crystal, with 4 Al–O₃–Al layers, of which the lowest is held. Each outer Al was replaced by three H. Its back is bare and relaxed. Here its cell has 49 Al, 84 O, 21 H, Br and 3 F in all, on 1.37 nm², which makes 0.73 of the added species per nm².", "definition": "A binding energy is the energy that takes one electron out of that atom's core shell, with the other electrons relaxed and the nuclei held, as in the main line of an X-ray photoelectron spectrum (XPS). It counts from the clean face's vacuum level, with the substrate's own lines held where they are on the clean face, as spectra are aligned in practice. A measured spectrum counts from the sample's Fermi level, and so lies several eV lower, so it's the distances between the lines here, the substrate's included, that compare with one. A shift is this line less the other, so that a positive one is a higher binding energy. Its initial-state part is the change in the depth of the shell's Kohn–Sham level without a hole, and its final-state part is the rest, which is negative where the hole is better screened. Satellites, multiplets and vibrations are left out.", "method": "Plane-wave PAW DFT in VASP 6.6.1, in r²SCAN, HSE06 and PBEsol, all on that one structure, with a cutoff of 450 eV, real-space projectors, Gaussian smearing of 0.05 eV, the Γ point, and the Coulomb kernel cut off across the vacuum. The PAW files are Al_GW, O, H, Br_GW and F. Each energy is the difference of two self-consistent total energies, with and without the hole (ΔSCF). The hole is spherical and has no spin, and the rest of the core is frozen. The runs have no spin. The electron leaves the slab. Our own classical correction turns the thin slab, with a hole in every cell, into a thick solid with one hole. It treats the hole as a charge in a layered dielectric (after Komsa and Pasquarello, Phys. Rev. Lett. 110, 095505, 2013), whose permittivity is the slab's own answer to a field in r²SCAN. With a hole the bands' fillings are held, with few or no empty bands, so VASP's warnings of too few bands and of their order are expected. The energy is minimised until a step gains under 3 meV, or for at most 16 steps (twice, if those still gain over 30), in PBEsol from the ground state's orbitals, and then in each other functional from the last one's. That aims at the state which grows out of the ground state, though where the hole pulls an empty level down, electrons can drift into it. Charges are Bader's, from critic2, and count the hole's own. They're only a rough guide to a shift, since a hole makes its atom's basin swell, and the border between two atoms of one element moves easily. So a species' gain of Bader electrons overstates what the hole draws from the slab, most of all where its atom is bonded to the surface. A bond here is a distance within about 0.4 Å of the sum of two covalent radii.", "scale": "The calculation gives only differences, so each functional is made to match one measured line of each element, which no shift depends on: Br 3d5/2 at 77.36 eV in HBr gas (as given by Beach, 1985); F 1s at 694.31 eV in HF gas (as given by Beach, 1985); O 1s at 539.9 eV in H2O gas (as given by Ozaki et al., 2016); Al 2p3/2 at 72.7 eV from the Fermi level in aluminium (as given by Preobrajenski et al., 2021), with HSE06 made to match r²SCAN on AlCl3 gas instead. ", "known_errors": "Our lab check was on OH, water and small molecules on oxides, half of them on TiO₂. r²SCAN missed 14 measured shifts between two lines of one element in one sample by 0.30 eV on average, or 11% of their mean size (HSE06 by 0.31 eV and PBEsol by 0.29 eV), and by 1.1 at most, and had the right sign in 14 of the 14 of 0.2 eV or more. It missed 4 distances between lines of unlike elements by 0.34 eV on average, or 0.16% (HSE06 by 0.26 eV and PBEsol by 0.53 eV), and by 0.5 at most. That met our own marks. It had no case like this one, with such a species on this sort of substrate, so these values' errors may be larger. The scale of Al is set in a metallic crystal, and carries over to other materials less well. On such scales r²SCAN's binding energies of gases were off from measurements by -0.1 to +0.1 eV for Sn, -1.2 to -0.3 eV for Ti, -1.1 to -0.3 eV for Cr, +0.3 to +0.4 eV for Fe and +0.2 to +0.9 eV for Co (at most 0.3%), and no other element was tested. A distance between such a line and another element's has that error too, and shifts between like compounds should be surer. On the molecules by which we chose the PAW files, r²SCAN's shifts differed on average from those of all-electron PySCF, whose whole core relaxes, by 0.08 eV for Br (3%; 4 molecules; 0.01 eV in the final-state part alone), 0.03 eV for F (3%; 8 molecules; 0.01 eV in the final-state part alone), 0.03 eV for O (2%; 8 molecules; 0.05 eV in the final-state part alone) and 0.15 eV for Al (6%; 6 molecules; 0.09 eV in the final-state part alone). In tests on a few insulators and semiconductors, a line moved by 0.03 eV on average and 0.16 at most with the holes twice as far apart, at the same coverage (21 holes, in PBEsol); by 0.03 eV on average and 0.10 at most with a thicker slab (9 holes, in PBEsol); by 0.01 eV on average and 0.08 at most with a finer k-mesh (15 holes, in PBEsol); by 0.03 eV on average and 0.13 at most with a cutoff of 600 eV and exact projectors (9 holes, in r²SCAN). Between our thin slabs of one compound, the distance of the substrate's own lines from each other varies by up to about 0.4 eV (0.7 in SrTiO₃). No shift of a surface species from a free molecule was checked against measurements, and such a one also has the error of the face's vacuum level. The lines are for this coverage, and include the field of the species in the other cells. In three PBEsol tests outside metals, a quarter of the coverage moved a line by 0.14 to 0.37 eV, or 14 to 27% of the species' change to the vacuum level. A line also depends on its structure: bonds 0.02 Å shorter moved one molecule's Hf 4f by 0.22 eV.", "substrate": {"about": "Its own lines are of a hole on one atom near the clean slab's middle, which is only 4 Å under its outermost atoms, moved by their initial-state shifts to the mean of that element's atoms there.", "binding_energy_eV": {"Al 2p3/2": {"r²SCAN": 77.52, "HSE06": 77.42, "PBEsol": 77.28}, "O 1s": {"r²SCAN": 534.24, "HSE06": 534.16, "PBEsol": 534.34}}, "standard_deviation_of_those_atoms'_levels_in_r²SCAN_eV": {"Al": 0.13, "O": 0.04}, "electronic_permittivity_in_the_slab's_middle_in_r²SCAN": 3.2, "change_of_the_vacuum_level_from_the_clean_face's_in_r²SCAN_eV": 1.0}, "lines": [{"line": "Br 3d5/2", "atom": "Br1", "which_is": "Br in BrF3, bonded to 3 F, and to O of the surface", "atoms_like_it_with_itself": 1, "bond_lengths_ang": {"F": [1.81, 1.9, 1.92], "surface O": [2.2]}, "height_over_the_clean_face's_outermost_heavy_atom_ang": 2.3, "rerun": "So r²SCAN and HSE06 were run again from r²SCAN's own ground state, which stops sooner, with less of that transfer, and those are the values here. Where a transfer is real, the first value may be the better one. PBEsol's correction for the images takes the new dipole too. At first r²SCAN gave 77.86 eV.", "doubt": "Its energy was slow to settle, probably as electrons drifted into a level that the hole pulls down. So every functional's value may include some or all of that transfer, and a measured line may be split, or lie higher. ", "binding_energy_eV": {"r²SCAN": 78.1, "HSE06": 78.62, "PBEsol": 77.78}, "shifts": [{"from": "free BrF3's Br bonded to 3 F", "eV": {"r²SCAN": -3.95, "HSE06": -3.7, "PBEsol": -4.05}, "initial-state_part_in_r²SCAN_eV": -1.75, "final-state_part_in_r²SCAN_eV": -2.2}], "in_r²SCAN": {"bader_charge_without_and_with_the_hole_e": [1.44, 1.46], "species'_gain_of_bader_electrons_with_the_hole": 0.53, "correction_for_the_hole's_images_already_included_eV": 2.27}}, {"line": "F 1s", "atom": "F2", "which_is": "F in BrF3, bonded to Br", "atoms_like_it_with_itself": 3, "bond_lengths_ang": {"Br": [1.9]}, "hydrogen_bonds": ["accepted from O, 2.19 Å from the H", "accepted from O, 1.84 Å from the H"], "height_over_the_clean_face's_outermost_heavy_atom_ang": 2.4, "rerun": "So r²SCAN and HSE06 were run again from r²SCAN's own ground state, which stops sooner, with less of that transfer, and those are the values here. Where a transfer is real, the first value may be the better one. PBEsol's correction for the images takes the new dipole too. At first r²SCAN gave 689.04 eV.", "doubt": "Its energy was slow to settle, probably as electrons drifted into a level that the hole pulls down. So every functional's value may include some or all of that transfer, and a measured line may be split, or lie higher. ", "binding_energy_eV": {"r²SCAN": 689.19, "HSE06": 689.14, "PBEsol": 689.2}, "shifts": [{"from": "free BrF3's F bonded to Br (the mean of 3 such atoms, at 692.59 eV in r²SCAN, which lie from 691.93 to 693.90)", "eV": {"r²SCAN": -3.4, "HSE06": -3.39, "PBEsol": -3.42}, "initial-state_part_in_r²SCAN_eV": -1.87, "final-state_part_in_r²SCAN_eV": -1.53}], "in_r²SCAN": {"bader_charge_without_and_with_the_hole_e": [-0.59, 0.03], "species'_gain_of_bader_electrons_with_the_hole": 0.23, "range_of_the_like_atoms'_initial-state_shifts_from_this_one_eV": [-0.01, 0.31], "correction_for_the_hole's_images_already_included_eV": 2.44}}, {"line": "O 1s", "atom": "O3", "which_is": "surface O bonded to H and 2 Al, and to Br of the species", "atoms_like_it_with_itself": 1, "bond_lengths_ang": {"H": [0.99], "Al": [1.89, 2.11], "species Br": [2.2]}, "hydrogen_bonds": ["donated to O, 2.01 Å from the H", "donated to O, 2.01 Å from the H"], "height_over_the_clean_face's_outermost_heavy_atom_ang": 0.1, "binding_energy_eV": {"r²SCAN": 536.11, "HSE06": 536.02, "PBEsol": 536.16}, "shifts": [{"from": "the substrate's own line", "eV": {"r²SCAN": 1.87, "HSE06": 1.87, "PBEsol": 1.82}, "initial-state_part_in_r²SCAN_eV": 2.06, "final-state_part_in_r²SCAN_eV": -0.19}], "in_r²SCAN": {"bader_charge_without_and_with_the_hole_e": [-1.35, -0.91], "correction_for_the_hole's_images_already_included_eV": 2.31}}], "agreement_of_the_functionals": {"shifts_whose_sign_they_agree_on": 3, "shifts_whose_sign_they_disagree_on": 0, "their_mean_span": "0.14 eV, or 5% of the shifts' mean size"}, "clean_face's_top_atoms'_binding_energies_in_r²SCAN_eV": ["O bonded to H and 2 Al, 0.0 Å deep: 535.89", "O bonded to 4 Al, 2.2 Å deep: 534.48"], "structure": {"about": "In Å, with z along the outward normal. The atoms with lines are numbered, and the rest of the species and the slab's nearest atoms follow.", "cell_ang": [[12.576, 0.0, 0.0], [-6.288, 10.891, 0.0], [0.0, 0.0, 21.0]], "atoms": ["Br1 0.00 0.00 0.00", "F2 1.75 -0.73 0.09", "O3 0.02 0.08 -2.20", "F -0.04 -0.04 1.81", "F -1.76 0.76 0.05", "H 0.76 0.73 -2.31", "H 2.02 -1.73 -1.43", "H -1.68 1.89 -1.41", "H -2.54 -0.04 -1.42", "Al 0.33 -1.49 -3.20", "Al -1.52 0.62 -3.54", "H 2.99 0.26 -1.42", "O -1.73 2.08 -2.35", "O -1.06 -0.98 -4.40", "O -2.64 -0.35 -2.33", "O 1.43 -0.51 -4.42", "O 1.86 -1.95 -2.36", "O -0.80 -2.57 -2.27", "O 2.75 0.53 -2.31", "O -0.30 1.74 -4.42", "O 0.95 2.73 -2.32", "H -0.39 -2.89 -1.46", "H 1.10 2.99 -1.42", "Al -0.59 3.21 -3.17", "Al 3.03 -0.96 -3.50", "H -3.85 2.26 -2.27", "Al 1.22 1.12 -5.29"]}, "run_times": ["the ground state of a slab in VASP, in PBEsol and then r²SCAN and then HSE06, with its answer to a field (158 atoms): 2,057 s on 16 vCPUs (AMD EPYC).", "a core hole of a slab in VASP, in PBEsol and then r²SCAN and then HSE06, 3 runs (158 atoms): 911 to 1,707 s each on 16 vCPUs (AMD EPYC).", "a core hole of a slab in VASP, in r²SCAN and then HSE06, 2 runs (158 atoms): 1,210 to 1,844 s each on 16 vCPUs (AMD EPYC, Intel Xeon)."]}